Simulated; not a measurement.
{"formula": "Sr2MgAg4Al3", "space_group": "P-4m2", "property": "orbital make-up of the electronic states", "method": {"name": "r²SCAN, with Löwdin's projections of the states", "program": "our DFT code", "known_error": "In our tests on 61 crystals, our DFT code and VASP agreed within 0.05 eV on a centre and 1 point on a share nine times in ten, but another choice of orbitals often changes a share by 10 to 60% of itself, and typically moves a centre by 0.1 eV, or by 0.3 for an early metal's d and 0.7 for a metal's p."}, "notes": ["Our DFT code projects the states on free atoms' orbitals, made orthogonal by Löwdin's method, and our own script averages over energy, so counts and shares are approximate.", "A shell's centre is the mean energy of the middle 80% of its filled states, over all its element's atoms, and its marks are the means around their 10% and 90% points. Its count includes its share of the bonds, so a formally empty shell has one too.", "Energies are from the Fermi level, and states are counted down to −12 eV, or −17 for Al 3p. A shell may have gaps between its marks, so its centre is a mean and needn't be a level. Weight in a distant band can pull a mark far out, and the centre too.", "Densities of states are of both spins, and are converged to about 5%, except beside narrow peaks and in dips. Those at the Fermi level are averaged over about 0.1 eV, so beside a steep edge they take in its tail.", "The rest of the states lies in shells that aren't named, such as most elements' outer s, or in no orbital, as between the atoms. Most metals' empty p shells aren't projected on, so their neighbours' counts and shares take in part of that weight.", "The empty d shell of Sr is projected on for the shares, and not for the counts.", "The d shell of Sr is wide enough to take in part of the neighbours' states, so its weight at the Fermi level can be too high."], "values": {"filled_shells": {"Ag 4d": {"electrons_per_atom": 9.8, "centre_eV": -5.39, "lower_mark_eV": -6.0, "upper_mark_eV": -4.8}, "Al 3p": {"electrons_per_atom": 2.8, "centre_eV": -2.15, "lower_mark_eV": -5.6, "upper_mark_eV": -0.3}}, "states_at_the_fermi_level_per_eV_per_atom": 0.56, "mean_states_per_eV_per_atom_in_ranges_from_the_fermi_level": {"−1.5 to 0 eV": 0.44, "−0.3 to 0 eV": 0.54, "0 to 0.3 eV": 0.52, "0 to 1.5 eV": 0.41}, "shares_at_the_fermi_level_percent": {"Al 3p": 49, "Sr 4d": 26, "Ag 4d": 5, "the rest": 20}, "states_at_the_fermi_level_per_eV_per_atom_of_its_element": {"Sr 4d": 0.72, "Ag 4d": 0.072, "Al 3p": 0.92}}, "structure": {"cell": {"a": 4.561, "c": 10.92}, "sites": [["Sr", "2g", 0, 0.5, 0.2585], ["Mg", "1a", 0, 0, 0], ["Ag", "1c", 0.5, 0.5, 0.5], ["Ag", "1d", 0, 0, 0.5], ["Ag", "2g", 0, 0.5, 0.8609], ["Al", "1b", 0.5, 0.5, 0], ["Al", "2g", 0, 0.5, 0.6205]], "relaxed_in": "r²SCAN", "starting_structure": "a calculated one from the Alexandria database"}, "ground_state": {"method": "r²SCAN", "program": "our DFT code", "energy_above_hull_meV_per_atom": 38, "magnetic_order": "none"}, "notes_on_the_results": {"notes": ["Within 1.5 eV of the Fermi level the density of states, per eV and atom and averaged over about 0.1 eV, is highest (0.56) at the Fermi level. Within 1.5 eV of the Fermi level it is lowest (0.30) at the lower end of that range."]}, "run_times": {"this_property": ["Our DFT code, r²SCAN single point with density of states, 2 runs (10 atoms, 256 k-points, 1,350-point k-mesh for the density of states): 27 to 28 s each on 16 vCPUs (AMD EPYC).", "Of these, the runs added for the analysis of the shells (methods run: r²SCAN) used 7.5 vCPU-minutes.", "Of these, the runs added for the analysis of the Fermi level (methods run: r²SCAN) used 7.2 vCPU-minutes.", "A calculation may also rest on runs that weren't added for it."]}}